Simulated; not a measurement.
{"formula": "Sr3SnAs4", "space_group": "Pnma", "property": "point defect", "of": {"defect": "C on As's site", "site": ["As", "8d", 0.1304, 0.5327, 0.9603]}, "method": {"name": "r²SCAN+rVV10 supercell at one k-point, searched from several starting structures in PBEsol, corrected for its size, and set against HSE06's band edges", "program": "VASP 6.6.1, with our DFT code for the band edges and the permittivity, and pydefect 0.10.1 for the correction", "known_error": "Twenty-four acceptors' levels were 0.26 eV from measured ones on average, and mostly too deep, and localised holes were up to 0.8 eV too deep; formation energies were 0.5 eV off for Schottky and Frenkel pairs, nearly all in halides, and a like calculation of neutral oxygen vacancies was 0.8 eV off."}, "notes": ["Charges from +3 to −1 were calculated, in a supercell of 64 atoms whose images lie 13.1 Å apart. There, at one mean-value k-point, away from Γ, VASP relaxed 20 defect structures with PBEsol, and then, with r²SCAN+rVV10, the best at each charge that the defect held. A relaxation stops, often at its first step in the second functional, once it is predicted to gain under 4 meV more in the first or 8 meV in the second, and that gain is counted. One that runs out of steps may have up to 50 meV left. The size correction (after Kumagai and Oba) uses a static permittivity of 19 to 29 by axis. Of three sites it is on the one that is lowest at a charge of −1, by 0.07 and 0.84 eV in PBEsol. Its other charges were started only there, and on another site its levels may differ."], "caution": "Some of these results are doubtful; see the notes after them.", "values": {"host_band_gap_eV": 1.15, "stable_charges": [1, 0, -1], "transition_levels": [{"charges": "+1/0", "above_valence_band_eV": 0.27, "below_conduction_band_eV": 0.88}, {"charges": "0/-1", "above_valence_band_eV": 0.3, "below_conduction_band_eV": 0.85}], "formation_energy_with_fermi_level_at_valence_band_top_eV": {"+3": 3.29, "+1": 3.26, "0": 3.52, "-1": 3.82}, "formation_energy_with_fermi_level_in_mid_gap_eV": 3.25, "growth_for_these_energies": {"favours_the_defect": "most", "chemical_potentials_from_elements_at_0_K_eV": {"C": 0.0, "As": -0.16}, "in_equilibrium_with": ["the phases into which the crystal would decompose, in its place", "elemental C", "solid Sr₃As₄ from the Materials Project", "solid SrAs₃ from the Materials Project"]}, "unpaired_electrons": {"+1": 0, "0": 1, "-1": 0}}, "structure": {"cell": {"a": 8.546, "b": 10.811, "c": 9.982}, "sites": [["Sr", "4c", 0.156, 0.25, 0.0903], ["Sr", "8d", 0.0514, 0.5536, 0.3102], ["Sn", "4c", 0.265, 0.25, 0.5425], ["As", "4c", 0.0205, 0.25, 0.3897], ["As", "4c", 0.1849, 0.25, 0.7879], ["As", "8d", 0.1304, 0.5327, 0.9603]], "relaxed_in": "r²SCAN+rVV10", "starting_structure": "a calculated one from the Alexandria database"}, "ground_state": {"method": "r²SCAN+rVV10", "program": "our DFT code", "energy_above_hull_meV_per_atom": 83, "magnetic_order": "none"}, "notes_on_the_results": {"notes": ["Aligned by the mean electrostatic potential, HSE06's valence-band top lies 0.16 eV below r²SCAN+rVV10's, and its conduction-band bottom 0.10 eV above r²SCAN+rVV10's, whose gap is 0.89 eV with the supercell's settings. These values leave out spin–orbit coupling, which hardly changes the ground state's gap. Unless it is said below, a deep level stays put while those edges move, so its depth changes by that edge's shift.", "At the level (0/−1) the hole is localised on and around one C (one with 1 As, 1 Sn and 4 Sr neighbours). Its energy is taken from the orbital that it empties, in the distorted cell with that orbital filled, since r²SCAN would spread it out, and moves with the valence-band top from r²SCAN to HSE06. In our tests holes that spread this far over their neighbours came out 0.2 to 0.3 eV too deep in a cell of the usual size. So this acceptor may really be shallow.", "At a charge of −1, it has 1 As at 2.00 Å and 1 Sn at 2.17 Å, where As had 1 As at 2.47 Å and 1 Sn at 2.64 Å. At a charge of +1, it has 2 As at 1.89 Å, where As had 1 As at 2.47 Å and 1 Sn at 2.64 Å (of which 1 Sn is now 3.73 Å away), and lies 1.6 Å off the site, and one As atom has moved 1.2 Å towards the defect's site. At a charge of 0 the defect has the localised hole. 30% of its orbital is on one C, with 18% on one As nearby. The C's bond to As, of 2.00 Å, shortens by 0.08 Å, its bond to Sn, of 2.17 Å, lengthens by 0.04 Å, and its 4 bonds to Sr, of 2.84 to 3.38 Å, lengthen by between 0.04 and 0.15 Å.", "At a charge of +3 it or the atoms near it can rearrange, but the best such structure that was found misses being stable by 0.03 eV where it comes nearest: it has 2 As at 1.86 to 1.89 Å, where As had 1 As at 2.47 Å and 1 Sn at 2.64 Å (of which 1 Sn is now 4.15 Å away), and lies 1.5 Å off the site, and one As atom has moved 1.3 Å towards the defect's site.", "These energies put the crystal 83 meV per atom above its competing phases of other formulas, so it is taken as level with them, which narrows the chemical potentials' range or fixes them.", "The following capture's numbers are only for information, and aren't settled, since the carrier is loosely trapped, and in GaN such a one's emission came out 0.8 eV too low. At a charge of 0 the defect can capture an electron from the conduction-band bottom, which frees 0.85 eV. The atoms then move, by 3.2 amu^½ Å in mass-weighted distance, and give 0.25 eV to phonons, so the emission peaks at 0.60 eV. Of that relaxation, 0.06 eV is the correction for the cell's size, mostly for the ions' polarisation beyond it. The motion and its forces are only those within the cell. By the forces that set off that motion, the phonons' mean energy is 36 meV, and so the Huang–Rhys factor is 6.9. That makes the band 0.22 eV wide at half its height in the cold, and 0.29 eV at 300 K. The two states' parabolas cross 0.36 eV up, which is the classical barrier to capture without light. Any error in HSE06's gap passes into these energies.", "These numbers aren't settled, and are only for information. With the Fermi level at the valence-band top, the formation energy came out at 3.38 eV at a charge of +2.", "No growth is in equilibrium with so unstable a crystal. Its own atoms' chemical potentials are on average 0.08 eV higher than those that are used, and one element's may be many times that, which would shift the formation energies, but not the levels.", "The charge 0 is stable by only 0.02 eV, which is within this method's error, so it may not be stable at all. Only the nearest neighbours are listed, so longer bonds may be left out.", "The remaining notes are on the crystal's structure and ground state.", "At its size, the gap in r²SCAN+rVV10 is typically 20 to 40% too narrow, by our tests, and can be under half the real one."]}, "run_times": {"this_property": ["Our DFT code, r²SCAN single point, 2 runs (32 atoms): 9 s (54 k-points) and 12 s (3×3×3 k-mesh) on 16 vCPUs (AMD EPYC).", "Our DFT code, r²SCAN single point with band energies, 4 runs (32 atoms, 36 k-points): from 17 s (bands at 4 k-points) to 43 s (bands at 22 k-points) on 16 vCPUs, summing to 2.0 min.", "Our DFT code, HSE06 single point with band energies (32 atoms, 8 k-points, bands at 5 k-points): 3.9 min on 32 vCPUs (AMD EPYC).", "Our DFT code, r²SCAN DFPT Γ-point phonons, permittivity and Born charges with their ground state (32 atoms, 36 k-points, 288-point k-mesh for the density and further k-points of its own for the field's response): 19 min on 32 vCPUs (Intel Xeon).", "pydefect, finite-size charge corrections, 52 runs: 1 to 3 s each on 4 vCPUs, summing to 1.8 min.", "Its runs, timed or not, include those on the perfect crystal, and any on an element, but not those behind its hull of competing phases."]}}